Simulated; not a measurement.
{"formula": "RuP4", "space_group": "P-1", "property": "point defect", "of": {"defect": "C on P's site", "site": ["P", "2i", 0.273, 0.4272, 0.4508]}, "method": {"name": "r²SCAN supercell at one k-point, searched from several starting structures in PBEsol, corrected for its size, and set against HSE06's band edges", "program": "VASP 6.6.1, with our DFT code for the band edges and the permittivity, and pydefect 0.10.1 for the correction", "known_error": "Twenty-four acceptors' levels were 0.26 eV from measured ones on average, and mostly too deep; formation energies were 0.5 eV off for Schottky and Frenkel pairs, nearly all in halides, and a like calculation of neutral oxygen vacancies was 0.8 eV off."}, "notes": ["Only the nearest neighbours are listed, so longer bonds may be left out.", "The remaining notes are on the crystal's structure and ground state.", "The gap in r²SCAN is typically 20 to 30% too narrow, by our tests."], "structure": {"cell": {"a": 4.732, "b": 7.17, "c": 7.548, "alpha": 111.1, "beta": 90.37, "gamma": 100.52}, "sites": [["Ru", "1a", 0, 0, 0], ["Ru", "2i", 0.0587, 0.6265, 0.3291], ["P", "2i", 0.1787, 0.1616, 0.7849], ["P", "2i", 0.2059, 0.7042, 0.8759], ["P", "2i", 0.273, 0.4272, 0.4508], ["P", "2i", 0.3409, 0.914, 0.5625], ["P", "2i", 0.3912, 0.1691, 0.2316], ["P", "2i", 0.4016, 0.6317, 0.0993]], "relaxed_in": "r²SCAN", "starting_structure": "a measured one from the Crystallography Open Database"}, "values": {"host_band_gap_eV": 1.93, "stable_charges": [1, -1], "further_charges_may_be_stable": true, "transition_levels": [{"charges": "+1/-1", "above_valence_band_eV": 0.84, "below_conduction_band_eV": 1.08}], "formation_energy_with_fermi_level_at_valence_band_top_eV": {"+1": 1.57, "0": 2.43, "-1": 3.26}, "formation_energy_with_fermi_level_in_mid_gap_eV": 2.29, "growth_for_these_energies": {"favours_the_defect": "most", "chemical_potentials_from_elements_at_0_K_eV": {"C": 0.0, "P": -0.23}, "in_equilibrium_with": ["elemental C", "solid RuP₃ from the Materials Project"]}, "capture_of_a_carrier": {"charge_before": 0, "captures": "electron", "zero_phonon_line_eV": 1.1, "relaxation_energy_eV": 0.35, "mean_phonon_energy_meV": 30, "huang_rhys_factor": 11.7, "classical_barrier_to_nonradiative_capture_eV": 0.4, "emission_peak_if_radiative_eV": 0.75, "emission_width_at_300_K_eV": 0.33}}, "ground_state": {"method": "r²SCAN", "program": "our DFT code", "energy_above_hull_meV_per_atom": 0, "magnetic_order": "none"}, "notes_on_the_results": {"notes": ["Charges from +1 to −1 were calculated, in a supercell of 75 atoms whose images lie 10.2 Å apart. There, at one mean-value k-point, away from Γ, VASP relaxed eleven defect structures with PBEsol, and then, with r²SCAN, the best at each charge that the defect held. A relaxation stops, often at its first step in the second functional, once it is predicted to gain under 4 meV more in the first or 8 meV in the second, and that gain is counted. One that runs out of steps may have up to 50 meV left. The size correction (after Kumagai and Oba) uses a static permittivity of 17.8 to 19.6 by axis. Of three sites it is on the one that is lowest at a charge of −1, by 0.29 and 0.44 eV in PBEsol. Its other charges were started only there, and on another site its levels may differ. Of the six sites that P has, only three were calculated.", "Aligned by the mean electrostatic potential, HSE06's valence-band top lies 0.39 eV below r²SCAN's, and its conduction-band bottom 0.21 eV above r²SCAN's, whose gap is 1.32 eV with the supercell's settings. Unless it is said below, a deep level stays put while those edges move, so its depth changes by that edge's shift.", "The level (+1/−1) takes more than one electron at once, but there the charge 0 lies 0.01 eV higher, so near that a negative U isn't shown.", "At a charge of −1, it has 2 P at 1.80 to 1.86 Å and 2 Ru at 2.29 to 2.47 Å, where P had 2 P at 2.16 to 2.20 Å and 2 Ru at 2.32 to 2.38 Å. At a charge of +1, it has 2 P at 1.82 to 1.87 Å and 2 Ru at 2.19 to 2.23 Å, where P had 2 P at 2.16 to 2.20 Å and 2 Ru at 2.32 to 2.38 Å.", "At a charge of 0 the defect can capture an electron from the conduction-band bottom, which frees 1.10 eV. The atoms then move, by 2.1 amu^½ Å in mass-weighted distance, and give 0.35 eV to phonons, so the emission peaks at 0.75 eV. Of that relaxation, 0.02 eV is the correction for the cell's size, mostly for the ions' polarisation beyond it. The motion and its forces are only those within the cell. By the forces that set off that motion, the phonons' mean energy is 30 meV, and so the Huang–Rhys factor is 12. That makes the band 0.24 eV wide at half its height in the cold, and 0.33 eV at 300 K. The two states' parabolas cross 0.40 eV up, which is the classical barrier to capture without light. Any error in HSE06's gap passes into these energies. This capture is at the level (0/−1), 0.83 eV above the valence-band top and 1.10 eV below the conduction-band bottom. That isn't among the levels above, since the state at a charge of 0 misses being stable by 0.01 eV where it comes nearest. In that state, with one unpaired electron and 67% of the atoms' spin on two Ru, it has 2 P at 1.80 to 1.86 Å and 2 Ru at 2.24 to 2.38 Å, where P had 2 P at 2.16 to 2.20 Å and 2 Ru at 2.32 to 2.38 Å. Stiff modes rule the phonons' mean energy, so the Huang–Rhys factor is a lower bound. In our tests in GaN, this method's emission peaks were 0.15 to 0.9 eV too low."]}, "run_times": {"this_property": ["Our DFT code, r²SCAN single point (15 atoms, 45 k-points): 9 s on 4 vCPUs (AMD EPYC).", "Our DFT code, HSE06 single point with band energies (15 atoms, 72 k-points, bands at 8 k-points): 4.9 min on 16 vCPUs (AMD EPYC).", "Our DFT code, r²SCAN single point with band energies (15 atoms, 96 k-points, bands at 4 k-points): 10 s on 16 vCPUs (Intel Xeon).", "Our DFT code, r²SCAN DFPT Γ-point phonons, permittivity and Born charges with their ground state (15 atoms, 72 k-points, 240-point k-mesh for the density and further k-points of its own for the field's response): 2.2 min on 16 vCPUs (AMD EPYC).", "pydefect, finite-size charge corrections, 12 runs: 2 to 3 s each on 4 vCPUs, summing to 27 s.", "Its runs, timed or not, include those on the perfect crystal, and any on an element, but not those behind its hull of competing phases."]}}